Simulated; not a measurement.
{"formula": "Cs3Pb2Br9", "space_group": "P-3m1", "property": "band gap", "method": {"name": "HSE06, without phonons or spin–orbit coupling, but for the values that name the coupling", "program": "dft", "known_error": "In our tests HSE06 closed several narrow gaps, of up to 0.3 eV, and an optical one of 0.75 eV. A zero can also be false where the real crystal has a lower symmetry."}, "notes": ["The calculation keeps the crystal's symmetry, so it could miss a gap that needs orbitals or charges to order, or atoms to pair."], "caution": "The crystal's structure or ground state is in some doubt; see the notes after the results.", "structure": {"cell": {"a": 7.831, "c": 9.661}, "sites": [["Cs", "1a", 0, 0, 0], ["Cs", "2d", "1/3", "2/3", 0.3413], ["Pb", "2d", "1/3", "2/3", 0.8112], ["Br", "3e", 0.5, 0, 0], ["Br", "6i", 0.1627, 0.8373, 0.6612]], "relaxed_in": "r²SCAN+rVV10", "starting_structure": "a calculated one from the Alexandria database"}, "values": {"band_gap_eV": 0.0, "band_gap_with_spin_orbit_eV": 0.0}, "ground_state": {"method": "r²SCAN+rVV10", "program": "dft", "energy_above_hull_meV_per_atom": 25, "band_gap_eV": 0.0, "band_gap_with_spin_orbit_eV": 0.0, "magnetic_order": "none"}, "notes_on_the_results": {"notes": ["The valence and conduction bands overlap, by at least 0.08 eV.", "When HSE06 is made self-consistent with spin–orbit coupling, any gap is still under 0.05 eV.", "The remaining notes are on the crystal's structure and ground state.", "The ground state's bands, in r²SCAN+rVV10, touch or overlap only slightly, and that functional can close a real gap."]}, "run_times": {"this_property": ["HSE06 single point with band energies (14 atoms, 36 k-points, bands at 6 k-points): 56 s on 16 vCPUs (Intel Xeon).", "HSE06+SOC single point with band energies (14 atoms, 36 k-points, bands at 1 k-point): 3.5 min on 32 vCPUs (Intel Xeon).", "Together these used 2.1 vCPU-hours."]}}